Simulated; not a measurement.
{"formula": "TaSi2", "space_group": "P6_222", "property": "phonon-limited electrical resistivity", "method": {"name": "Harmonic phonons and their coupling to the electrons by linear response in r²SCAN, without spin–orbit coupling, and then the Boltzmann equation, whose result our own script scales to the converged plasma energy", "program": "dft", "known_error": "In our tests it gave 0.35 to 1.6 times the measured resistivities of 37 compounds, and typically 0.85 times."}, "notes": ["The mesh of phonons stands for a supercell 13 Å wide. The electrons' smearing of 0.4 eV, with which the phonons were calculated, can hide a weak charge-density wave.", "The resistivity that is given without an axis is the inverse of the conductivity's mean over directions, the mean free path is a mean too, and the plasma energy a root mean square.", "Spin–orbit coupling is left out, which may matter with Ta.", "In our tests on 20 superconductors, λ in r²SCAN was typically 1.5 times the value inferred from experiment."], "values": {"resistivity_300K_microohm_cm": 29, "resistivity_by_axis_300K_microohm_cm": {"a": 37, "c": 20}, "resistivity_rise_300K_percent_per_K": 0.4, "resistivity_77K_microohm_cm": 3.3, "resistivity_of_8nm_wire_along_best_of_three_axes_300K_microohm_cm": 33, "current_weighted_mean_free_path_300K_nm": 8.7, "drude_lifetime_300K_fs": 12, "electronic_thermal_conductivity_by_wiedemann_franz_300K_W_per_m_K": 25, "plasma_energy_eV": 3.7, "root_mean_square_fermi_speed_1e6_m_per_s": 0.5, "states_of_both_spins_at_fermi_level_per_eV_per_atom": 0.3, "electron_phonon_coupling_lambda": 0.38, "transport_electron_phonon_coupling": 0.36, "phonon_energy_below_which_half_of_the_transport_coupling_lies_meV": 20}, "measured": ["Measured: plasma energy 2.6 eV (Drude fit to optical constants).", "Measured: plasma energy 2.7 eV (optical).", "Measured: resistivity 46 μΩ cm (silicide on bulk Si).", "Measured: resistivity 40.1 μΩ cm (CrSi2 type, single crystal, in the basal plane, 298 K).", "Measured: resistivity 20.2 μΩ cm (CrSi2 type, single crystal, along c, 298 K).", "Measured: resistivity 38 μΩ cm (CrSi2 type).", "Measured: resistivity 20.2 μΩ cm (single crystal, along c, 293 K)."], "structure": {"cell": {"a": 4.78, "c": 6.555}, "sites": [["Ta", "3c", 0.5, 0, 0], ["Si", "6i", 0.1583, 0.3166, 0]], "relaxed_in": "r²SCAN", "starting_structure": "a calculated one from the Materials Project"}, "ground_state": {"method": "r²SCAN", "program": "dft", "energy_above_hull_meV_per_atom": 0, "magnetic_order": "none"}, "notes_on_the_results": {"notes": ["In μΩ cm, the resistivity is 1207 times the transport coupling, λ_tr, over the square of the plasma energy in eV, times 0.90 for how fully 300 K excites the phonons, and times 1.01 for the rest: the current favours the states that scatter least, and the bands change within kT of the Fermi level. The rise with temperature and the value at 77 K are by Ziman's formula, which at 77 K lay 10 to 80% above the full Boltzmann equation in our tests.", "The wire is a square one along c, the best of three directions at right angles, whose walls scatter every electron diffusely.", "The mean free path isn't scaled to the converged plasma energy, and its convergence with the mesh for the Fermi surface wasn't checked. With an eighth of the points on the mesh for the Fermi surface, the resistivity comes out 2% higher, and changes by up to 3% along single directions, and the wire's differs by 7%. The full mesh's density of states is within 3% of the converged one. The phonons' own mesh wasn't refined. The phonons were calculated directly at only some of the wavevectors that would double the primitive cell, so an instability there could be missed. They are only interpolated at q = (0.5, 0, 0) and q = (0.5, 0, 0.5) in the reciprocal axes of the cell that is given."]}, "run_times": {"this_property": ["r²SCAN single point, 2 runs (9 atoms): 3 s (100 k-points) and 10 s (968 k-points) on 4 vCPUs (AMD EPYC).", "r²SCAN relaxation (9 atoms, 384 k-points, 3 steps): 16 s on 4 vCPUs (AMD EPYC).", "r²SCAN DFPT electron–phonon coupling with its ground state, Boltzmann resistivity and Eliashberg equations (9 atoms, 486 k-points, 18-point q-mesh, 9,216-point fine k- and q-mesh): 32 min on 60 vCPUs (Intel Xeon).", "Together these used 32 vCPU-hours."]}}